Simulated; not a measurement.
{"formula": "LaMg4Rh", "space_group": "Pmma", "property": "surface energy and work function", "of": {"face": "(0 0 1)", "termination": "La, with 2 Mg at 0.96 Å beneath it as cut"}, "method": {"name": "r²SCAN on a slab", "program": "dft", "known_error": "In our r²SCAN tests, work functions were 0.2 eV too low on average and up to 0.7 (37 faces of 16 crystals), and five elements' mean surface energies within 21% of measurement; compounds' are untested."}, "notes": ["The surface stress is rough: in our test on one face of a metal, it went from 0.8 to 1.9 N/m with the mesh and the thickness.", "The cut breaks 21.2 La–Mg (3.47 Å), 5.3 La–Rh (2.60 Å) and 5.3 Mg–Mg (3.25 Å) bonds per nm², for the two new faces together.", "The slab is bare and stoichiometric. A learned potential (PET-OMat) chose its cut and starting positions, from which r²SCAN relaxed it. A reconstruction may have been missed, and no other thickness was tried."], "values": {"surface_energy_J_per_m2": 1.16, "work_function_eV": 2.74, "tensile_surface_stress_averaged_over_directions_N_per_m": 1.7, "outer_atoms_move_out_from_slab_middle_A": {"La": -0.22}}, "structure": {"cell": {"a": 8.388, "b": 4.491, "c": 7.439}, "sites": [["La", "2e", 0.25, 0, 0.4221], ["Mg", "2a", 0, 0, 0], ["Mg", "2f", 0.25, 0.5, 0.0365], ["Mg", "4j", 0.061, 0.5, 0.7071], ["Rh", "2e", 0.25, 0, 0.7719]], "relaxed_in": "r²SCAN", "starting_structure": "a calculated one from the Alexandria database", "slab": {"atoms": 24, "thickness_A": 14.9, "surface_cell": {"a": 4.49, "b": 8.39, "gamma": 90.0}}}, "ground_state": {"method": "r²SCAN", "program": "dft", "energy_above_hull_meV_per_atom": 0, "magnetic_order": "none"}, "notes_on_the_results": {"notes": ["Another cut of this face gives 1.02 J/m², as the mean of its two sides.", "Another cut of this face gives 0.92 J/m², as the mean of its two sides."]}, "run_times": {"this_property": ["The learned potential PET-OMat, first guess at the structure, which DFT may not use (12 atoms): 13 s on 4 vCPUs (AMD EPYC).", "The learned potential PET-OMat, screening and relaxations of candidate slabs, 3 runs (at most 112 atoms): from 60 s (1 face) to 3.8 min (12 faces) on 16 vCPUs (AMD EPYC), summing to 5.9 min.", "r²SCAN relaxation in a fixed cell, 8 runs (cell with vacuum): from 34 s (24 atoms, 45 k-points, 5 steps) to 3.7 min (48 atoms, 20 k-points, 6 steps) on 16 vCPUs (Intel Xeon), summing to 16 min.", "r²SCAN single point, 14 runs: from 32 s (12 atoms, 832 k-points) to 4.1 min (48 atoms, 52 k-points, cell with vacuum) on 16 vCPUs (Intel Xeon), summing to 17 min.", "Together these used 10 vCPU-hours.", "These runs were for 8 cuts of its faces together."]}}